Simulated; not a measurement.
{"material": "amorphous SiO₂/largely crystalline HfO₂ with an oxide layer of 50% Sm and 50% Te", "family": "dipole layers between amorphous silica and largely crystalline hafnia", "design": {"dopant": "Sm", "codopant": "Te", "share": 50}, "added_cations_1e14_per_cm2": {"Sm": 3.63, "Te": 3.63}, "method": "Learned potentials made this structure. NEP89 quenched the two films, and PET-MAD relaxed them, and then, with every mass set to 25 u, melted the middle of the stack at 5000 K, held it at 3200 K for 4.5 ps, cooled it to 1400 K in 9 ps and then to 100 K, and relaxed it. r²SCAN in our DFT code at 500 eV (PAW, Γ point, dipole correction) then relaxed it for up to 12 steps, towards 0.12 eV/Å. Atoms tagged 0 stayed where the potentials put them, and those tagged 2 moved as one body. The undoped stacks' and crystalline oxides' values were calculated beforehand in our DFT code, with the same PAW files. A threshold shift is the vacuum step of a blank, which is the same stack with a layer of HfO₂, less this stack's. The learned potential is poor for open 4f shells, so it melted Y in place of Sm, and only the DFT relaxation tells the two apart. There Sm is trivalent, with its 4f electrons held in the core, so their levels are left out of the gap.", "check_against_measurements": "This method missed its check: for six elements, differences between mean shifts were 0.32 V off, where 0.25 was allowed and predicting no change gives 0.44. That supports a large change's direction, and not its size. The other quantities are unchecked. No measured shift was compared for Sm. No measured shift was compared for Te.", "limits": "There is no silicon channel, gate metal or fixed charge, and the layer was put at the interface by hand. The potentials have no explicit long-range electrostatics. PET-MAD's energies favour large dipoles more than r²SCAN's do, so it probably exaggerates differences between layers. The slab's free faces can set its gap. The melt's height is fixed by an assumed volume for each oxide, which the added thickness mostly repeats.", "note": "This is one small glass. Its step scatters from glass to glass by 0.6 to 1.2 V, depending on the layer, so only the mean of many is a prediction. A state's shares are as our DFT code divides it among the atoms, and another division would give other shares.", "caution": "Some of these results are doubtful; see the notes after them.", "zero_of_the_shifts": "The blank only adds HfO₂ to HfO₂, which should shift nothing, yet its vacuum step lies 0.26 ± 0.05 V from that of the stack with no layer, for an unknown cause. So the zero of these shifts is unsure by about that much, and those from the blank were mostly more negative than the measured ones.", "threshold_shift_of_all_cells_V": {"mean": -0.492, "standard_error": 0.078, "cells": 128, "mean_from_the_stack_with_no_layer": -0.228}, "r2SCAN": {"vacuum_step_hafnia_less_silica_eV": -0.021, "slab_gap_eV": 3.193, "highest_filled_state_shares": {"O": 0.95, "Si": 0.0, "Hf": 0.05, "Sm": 0.01, "Te": 0.0}, "lowest_empty_state_shares": {"O": 0.46, "Si": 0.02, "Hf": 0.01, "Sm": 0.01, "Te": 0.5}, "threshold_shift_V": -0.727, "largest_force_left_eV_per_angstrom": 0.093, "dopants": {"Sm": {"effective_coordination_number": 6.02, "oxygen_bond_angstrom": 2.349, "share_of_its_oxygens_on_Si": 0.36, "share_of_its_oxygens_on_Hf": 0.5}, "Te": {"effective_coordination_number": 2.87, "oxygen_bond_angstrom": 1.879, "share_of_its_oxygens_on_Si": 0.42, "share_of_its_oxygens_on_Hf": 0.25}}, "Si_O_Si_bridges": 42, "oxygens_on_one_Si": 12, "O_O_bonds": 0}, "structure_from_the_learned_potentials": {"cell_angstrom": [10.5, 10.5, 30.0], "elements": "O Si Si O Si Si O O O O O O O O Si Si O Si O O Si O Si O O O O O O O O O Si Si Si Si O Si O O O O O O O O O Si Si Si O O Si O Si Si Si O O Si O Si O O O O O O O O Si O O O O Hf O Hf Hf O O Hf O O Hf O O O O O O O O O Hf O O O O Hf Hf O Hf Hf Hf O O Hf O Hf O O Hf Hf Hf O Hf O Hf Hf O Hf O O O O O O O O O O O O Hf O O Hf O O Hf Hf O O O Sm O Sm Te O Sm O O Te O O O O Te O O O O O Sm Te", "tags": "0011110101001001111010101000011110000011100111111000010001011110000010012121122121112112222211121212122112222122222112121111111221211112222112121111111111111111111111", "positions_angstrom": [[3.792, 8.636, 7.815], [7.759, 6.128, 6.082], [8.567, 1.005, 8.798], [2.128, 8.765, 12.037], [10.195, 8.908, 8.864], [1.37, 9.963, 11.322], [2.529, 9.743, 5.886], [4.149, 5.035, 10.036], [0.84, 8.974, 7.689], [9.618, 7.412, 9.084], [9.82, 1.981, 8.218], [0.315, 0.647, 6.198], [0.243, 9.491, 10.261], [5.934, 2.507, 5.792], [5.158, 8.145, 8.556], [5.142, 1.586, 12.404], [8.436, 3.604, 12.268], [3.135, 1.235, 9.234], [5.281, 0.778, 10.907], [5.305, 6.587, 8.174], [0.016, 0.525, 13.875], [7.894, 6.068, 7.693], [10.352, 8.383, 15.489], [7.062, 10.428, 5.746], [5.82, 3.074, 9.992], [6.581, 5.103, 5.634], [7.075, 1.338, 7.944], [5.059, 8.904, 5.509], [7.426, 7.683, 5.673], [5.204, 8.424, 10.114], [0.757, 8.799, 16.75], [0.644, 7.178, 14.668], [8.62, 5.04, 11.594], [0.003, 4.905, 6.221], [1.467, 10.311, 6.971], [2.9, 5.617, 6.015], [6.392, 8.9, 7.814], [5.436, 4.038, 6.099], [0.894, 1.086, 15.1], [8.901, 7.845, 16.036], [7.654, 1.188, 10.115], [0.161, 3.307, 6.068], [8.515, 2.015, 5.895], [4.182, 6.782, 16.896], [0.685, 0.488, 12.379], [9.864, 5.868, 12.257], [3.046, 2.714, 9.91], [7.937, 2.534, 13.399], [6.012, 1.516, 9.56], [7.073, 1.446, 6.325], [10.377, 5.223, 7.82], [4.625, 1.343, 8.523], [3.629, 8.592, 6.179], [8.865, 4.99, 9.986], [6.535, 8.962, 6.175], [9.963, 1.967, 6.598], [4.356, 5.309, 8.439], [10.084, 4.535, 14.805], [9.2, 5.596, 5.5], [4.335, 3.504, 10.555], [2.638, 0.187, 10.446], [7.505, 7.828, 15.216], [9.008, 9.985, 8.479], [1.372, 5.433, 5.547], [4.016, 4.548, 5.428], [2.956, 5.472, 7.64], [5.168, 4.098, 7.714], [2.117, 0.875, 8.044], [7.227, 5.909, 11.79], [3.246, 7.139, 5.607], [9.157, 5.873, 8.673], [6.68, 1.719, 12.839], [4.284, 7.549, 24.572], [4.314, 9.368, 20.771], [0.786, 10.363, 24.527], [5.974, 5.543, 20.364], [4.27, 6.569, 20.534], [0.786, 3.743, 23.037], [4.286, 8.995, 23.05], [6.235, 6.877, 18.82], [6.038, 5.158, 22.556], [9.598, 0.033, 20.518], [2.628, 1.554, 18.721], [5.501, 7.872, 12.775], [4.285, 3.742, 23.039], [8.056, 1.3, 20.372], [0.777, 9.218, 20.941], [6.038, 10.408, 22.566], [0.785, 5.108, 24.512], [7.783, 10.362, 24.526], [7.788, 5.11, 24.512], [2.536, 5.157, 22.556], [7.634, 4.068, 20.87], [2.193, 9.47, 18.892], [0.957, 2.858, 19.252], [7.783, 2.305, 24.568], [5.957, 4.16, 18.68], [7.783, 7.549, 24.571], [7.754, 9.277, 20.944], [6.034, 6.405, 24.142], [7.838, 7.974, 19.304], [4.283, 2.303, 24.57], [0.786, 8.996, 23.052], [2.545, 5.534, 20.378], [6.032, 0.125, 20.418], [2.536, 2.628, 22.755], [9.536, 7.882, 22.76], [7.785, 8.996, 23.051], [9.534, 10.408, 22.57], [4.31, 2.775, 19.149], [6.034, 7.882, 22.759], [2.535, 10.409, 22.568], [9.534, 6.403, 24.142], [9.534, 1.161, 24.151], [2.535, 6.404, 24.142], [0.731, 6.565, 20.709], [7.674, 2.925, 19.247], [0.785, 2.305, 24.567], [0.708, 7.995, 19.158], [6.035, 1.157, 24.149], [2.315, 6.852, 18.822], [9.558, 5.427, 20.457], [7.988, 3.305, 17.263], [2.581, 4.065, 18.909], [0.74, 1.282, 20.497], [6.059, 1.583, 18.94], [7.811, 6.565, 20.779], [9.534, 2.63, 22.757], [4.289, 10.361, 24.524], [6.467, 8.968, 15.55], [4.286, 5.108, 24.512], [0.88, 4.045, 20.935], [6.326, 9.47, 18.767], [4.366, 4.009, 20.814], [6.192, 3.837, 16.292], [9.536, 5.157, 22.555], [6.033, 2.629, 22.756], [7.784, 3.744, 23.038], [2.536, 7.883, 22.76], [4.278, 1.36, 20.633], [2.591, 0.157, 20.44], [2.535, 1.159, 24.15], [9.492, 6.77, 18.858], [0.785, 7.549, 24.571], [0.075, 1.747, 17.735], [4.158, 9.361, 11.809], [6.696, 6.387, 15.499], [2.041, 0.142, 16.947], [7.154, 7.813, 11.976], [10.088, 9.522, 14.344], [5.988, 0.199, 16.844], [4.419, 3.061, 12.126], [9.491, 9.333, 18.968], [9.355, 2.177, 16.287], [8.234, 0.732, 16.567], [9.603, 3.802, 19.184], [4.026, 9.872, 17.032], [4.329, 0.522, 13.238], [4.742, 6.618, 15.181], [8.05, 7.78, 13.647], [5.084, 2.37, 16.742], [9.164, 1.483, 13.678], [4.72, 4.736, 15.206], [7.379, 3.212, 14.762], [4.229, 8.099, 18.643], [0.627, 5.525, 13.73]]}, "structure_after_r2SCAN": {"cell_angstrom": [10.5, 10.5, 30.0], "elements": "O Si Si O Si Si O O O O O O O O Si Si O Si O O Si O Si O O O O O O O O O Si Si Si Si O Si O O O O O O O O O Si Si Si O O Si O Si Si Si O O Si O Si O O O O O O O O Si O O O O Hf O Hf Hf O O Hf O O Hf O O O O O O O O O Hf O O O O Hf Hf O Hf Hf Hf O O Hf O Hf O O Hf Hf Hf O Hf O Hf Hf O Hf O O O O O O O O O O O O Hf O O Hf O O Hf Hf O O O Sm O Sm Te O Sm O O Te O O O O Te O O O O O Sm Te", "tags": "0011110101001001111010101000011110000011100111111000010001011110000010012121122121112112222211121212122112222122222112121111111221211112222112121111111111111111111111", "positions_angstrom": [[3.792, 8.636, 7.815], [7.759, 6.128, 6.082], [8.575, 1.014, 8.806], [2.177, 8.796, 12.073], [10.215, 8.904, 8.881], [1.449, 9.976, 11.297], [2.529, 9.743, 5.886], [4.127, 5.045, 10.028], [0.84, 8.974, 7.689], [9.611, 7.42, 9.072], [9.82, 1.981, 8.218], [0.315, 0.647, 6.198], [0.304, 9.453, 10.274], [5.934, 2.507, 5.792], [5.158, 8.145, 8.556], [5.27, 1.707, 12.434], [8.66, 3.792, 12.294], [3.147, 1.233, 9.228], [5.352, 0.853, 10.95], [5.305, 6.587, 8.174], [0.22, 0.777, 13.781], [7.894, 6.068, 7.693], [10.852, 8.712, 15.502], [7.062, 10.428, 5.746], [5.83, 3.115, 9.946], [6.581, 5.103, 5.634], [7.075, 1.338, 7.944], [5.059, 8.904, 5.509], [7.426, 7.683, 5.673], [5.209, 8.457, 10.099], [1.321, 9.221, 16.668], [1.107, 7.51, 14.638], [8.85, 5.212, 11.608], [0.003, 4.905, 6.221], [1.467, 10.311, 6.971], [2.9, 5.617, 6.015], [6.392, 8.9, 7.814], [5.436, 4.038, 6.099], [1.146, 1.494, 14.882], [9.435, 8.121, 16.088], [7.677, 1.243, 10.113], [0.161, 3.307, 6.068], [8.515, 2.015, 5.895], [4.787, 7.003, 16.958], [0.815, 0.616, 12.258], [10.149, 6.098, 12.054], [3.063, 2.703, 9.927], [8.11, 2.708, 13.379], [6.025, 1.549, 9.562], [7.073, 1.446, 6.325], [10.377, 5.223, 7.82], [4.625, 1.343, 8.523], [3.629, 8.592, 6.179], [8.897, 5.014, 9.992], [6.535, 8.962, 6.175], [9.963, 1.967, 6.598], [4.356, 5.309, 8.439], [10.587, 4.914, 14.561], [9.2, 5.596, 5.5], [4.352, 3.52, 10.543], [2.716, 0.153, 10.41], [8.038, 8.142, 15.277], [9.026, 9.992, 8.526], [1.372, 5.433, 5.547], [4.016, 4.548, 5.428], [2.956, 5.472, 7.64], [5.168, 4.098, 7.714], [2.117, 0.875, 8.044], [7.522, 6.147, 11.892], [3.246, 7.139, 5.607], [9.157, 5.873, 8.673], [6.812, 1.942, 12.812], [4.92, 8.227, 24.471], [4.939, 10.022, 20.666], [1.422, 11.041, 24.426], [6.61, 6.175, 20.274], [4.903, 7.203, 20.436], [1.422, 4.422, 22.936], [4.922, 9.673, 22.949], [6.912, 7.483, 18.713], [6.674, 5.836, 22.454], [10.224, 0.667, 20.426], [3.238, 2.161, 18.609], [5.987, 8.165, 12.847], [4.921, 4.421, 22.938], [8.725, 1.962, 20.239], [1.426, 9.885, 20.841], [6.673, 11.086, 22.464], [1.421, 5.787, 24.411], [8.419, 11.041, 24.426], [8.424, 5.788, 24.411], [3.172, 5.835, 22.455], [8.279, 4.723, 20.757], [2.804, 10.087, 18.769], [1.572, 3.503, 19.113], [8.419, 2.983, 24.467], [6.604, 4.786, 18.556], [8.419, 8.228, 24.47], [8.387, 9.943, 20.842], [6.67, 7.083, 24.041], [8.481, 8.603, 19.224], [4.919, 2.981, 24.469], [1.422, 9.675, 22.951], [3.174, 6.155, 20.29], [6.651, 0.768, 20.327], [3.172, 3.307, 22.654], [10.172, 8.56, 22.66], [8.421, 9.674, 22.95], [10.17, 11.087, 22.47], [4.918, 3.393, 19.02], [6.67, 8.56, 22.658], [3.17, 11.088, 22.467], [10.17, 7.082, 24.041], [10.17, 1.84, 24.05], [3.171, 7.083, 24.041], [1.354, 7.21, 20.649], [8.31, 3.568, 19.134], [1.421, 2.983, 24.466], [1.329, 8.603, 19.097], [6.67, 1.836, 24.048], [2.908, 7.447, 18.736], [10.187, 6.056, 20.359], [8.539, 3.784, 17.108], [3.203, 4.685, 18.816], [1.342, 1.93, 20.342], [6.701, 2.208, 18.856], [8.45, 7.227, 20.706], [10.17, 3.308, 22.656], [4.925, 11.039, 24.423], [7.068, 9.347, 15.558], [4.922, 5.787, 24.412], [1.494, 4.688, 20.808], [6.958, 10.101, 18.68], [5.016, 4.664, 20.7], [6.702, 4.408, 16.278], [10.172, 5.835, 22.454], [6.669, 3.308, 22.655], [8.42, 4.422, 22.937], [3.172, 8.561, 22.659], [4.888, 1.999, 20.515], [3.203, 0.794, 20.325], [3.171, 1.838, 24.049], [10.126, 7.389, 18.782], [1.421, 8.227, 24.47], [0.781, 2.46, 17.486], [4.3, 9.386, 11.916], [7.176, 6.732, 15.538], [2.622, 0.714, 16.783], [7.626, 8.033, 12.066], [10.437, 9.789, 14.352], [6.644, 0.817, 16.748], [4.488, 3.134, 12.112], [10.133, 9.96, 18.875], [9.968, 2.695, 16.106], [8.991, 1.192, 16.502], [10.218, 4.446, 19.03], [4.644, 10.391, 16.828], [4.491, 0.667, 13.324], [5.206, 7.027, 15.209], [8.554, 7.993, 13.686], [5.488, 3.04, 16.813], [9.309, 1.619, 13.577], [5.222, 5.178, 14.996], [7.624, 3.407, 14.744], [4.864, 8.693, 18.538], [1.024, 5.99, 13.492]]}, "notes_on_the_results": {"known_limit": "Where our DFT code holds a lanthanide's 4f shell in the core, it uses pslibrary's PAW files with an added f projector. That projector was set by agreement with VASP, so a repeat in VASP isn't wholly independent. "}, "run_times": ["melt and quench of 2 cells with the learned potential PET-MAD, 64 runs (166 atoms): 2,149 to 7,914 s each on 4 vCPUs (AMD EPYC, Intel Xeon).", "r²SCAN relaxation in our DFT code, 128 runs (166 atoms): 129 to 959 s each on 16 vCPUs (AMD EPYC, Intel Xeon).", "HSE06 single point in our DFT code, 4 runs (166 atoms): 522 to 1,186 s each on 16 vCPUs (AMD EPYC, Intel Xeon)."]}